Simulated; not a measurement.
{"formula": "La6SnSe3S2", "space_group": "C2/m", "property": "Mössbauer parameters", "of": {"nucleus": "119Sn"}, "method": {"name": "r²SCAN+rVV10", "program": "dft", "known_error": "In our tests its isomer shifts missed 27 measured ones by 0.12 mm/s on average, and its splittings were typically a quarter off, and too large for tin(II)."}, "notes": ["The parameters are for atoms at rest. Velocities are for the γ ray of 23.87 keV. The splitting has the sign of eQVzz, for the excited level's tabulated quadrupole moment Q of −132 mb (Stone, IAEA, INDC(NDS)-0833, 2021).", "The isomer shift is against CaSnO₃ or SnO₂, from the density at the nucleus by a straight line that is fitted to the measured shifts of 27 sites. How well it ranks similar crystals hasn't been tested.", "Spin–orbit coupling is left out, which can move the gradients at and beside Sn. In our tests it moved some heavy elements' by next to nothing, and Bi's in Bi₂Se₃ by over half."], "structure": {"cell": {"a": 18.842, "b": 4.322, "c": 8.629, "beta": 103.59}, "sites": [["La", "4i", 0.1697, 0, 0.0956], ["La", "4i", 0.1704, 0, 0.5755], ["La", "4i", 0.4954, 0, 0.7405], ["Sn", "2a", 0, 0, 0], ["Se", "2c", 0, 0, 0.5], ["Se", "4i", 0.3355, 0, 0.1691], ["S", "4i", 0.3313, 0, 0.6637]], "relaxed_in": "r²SCAN+rVV10", "starting_structure": "a calculated one from the Alexandria database"}, "values": {"sites": {"Sn": {"isomer_shift_mm_per_s": 2.04, "quadrupole_splitting_mm_per_s": 0.1, "Vzz_1e21_V_per_m2": -1.18, "asymmetry": 0.42, "Vzz_axis": "at 66° to its shortest bond (to La)"}}}, "ground_state": {"method": "r²SCAN+rVV10", "program": "dft", "energy_above_hull_meV_per_atom": 37, "magnetic_order": "none"}, "notes_on_the_results": {"notes": ["At Sn, a coarser mesh of k-points changes the quadrupole splitting by 0.01 mm/s.", "By Löwdin's projections, Sn's valence shell holds 1.34 s and 3.18 p electrons, of which the p orbital along the axis of Vzz holds 1.08 electrons, and the two across it 1.05 each on average. These counts move charge from anions to cations, so they compare only between sites with like neighbours, and to about 0.03 electron. In our tests an imbalance of under 0.2 electron followed the gradient poorly. In a few test crystals an s electron was worth about +3.6 mm/s of shift, and a p electron −0.4."]}, "run_times": {"this_property": ["r²SCAN+rVV10 single point with electric field gradients, 2 runs (12 atoms): 23 s (288 k-points) and 32 s (600 k-points) on 16 vCPUs (AMD EPYC).", "r²SCAN+rVV10 single point (12 atoms, 288 k-points): 29 s on 16 vCPUs (AMD EPYC).", "Together these used 22 vCPU-minutes."]}}